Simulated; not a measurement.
{"formula": "Li3PuCl7", "space_group": "Cm", "property": "effective masses", "method": {"name": "r²SCAN+rVV10 without spin–orbit coupling or phonons, as the bare bands' conductivity masses, averaged over each edge's carriers at 300 K", "program": "The DFT code and BoltzTraP2 26.3.1", "known_error": "We have no test on magnets or on bands as narrow as its electrons', whose masses depend strongly on the functional, and whose real carriers often hop as small polarons."}, "notes": ["A carrier's mass is the harmonic mean over directions.", "The distance to the next band is the least at one k-point, among the states within 0.1 eV of the edge.", "A density-of-states mass is that of one band with both spins which would hold as many carriers.", "The moments are held in their order, which a real crystal may have lost at 300 K. Another order, even of nearly the same energy, can halve or double a heavy mass.", "Values are capped at 50 mₑ. A heavier mass is only rough, and the interpolation's noise can make it far too light.", "In reality an actinide's 5f bands are much changed by spin–orbit coupling and by correlation, which are left out, so the figures for any edge that is made of them are only a rough guide.", "Coordinates of k are in the reciprocal axes of the conventional cell.", "The remaining notes are on the crystal's structure and ground state.", "A partly filled 5f shell has several states in r²SCAN, and a calculation can end in one that is up to 0.1 eV per atom above the lowest, with another gap and another ranking of the magnetic orders.", "r²SCAN puts the filled 5f levels of plutonium too high and the empty ones too low, so the real gap may be much wider than r²SCAN's, as it was by 1.5 to 2 eV in our tests of three dioxides.", "r²SCAN+rVV10 can choose the wrong magnetic order, or give one to a crystal that really has none."], "caution": "Some of these results are doubtful; see the notes after them.", "values": {"electron_mass_mₑ": "over 50", "electron_masses_by_direction_mₑ": {"at 4° from c": 24, "along b": "over 50", "at 4° from the normal to the bc plane": "over 50"}, "electron_density_of_states_mass_mₑ": 13, "effective_density_of_conduction_states_at_300_K_per_cm3": 1.2e+21, "conduction_bottom_at": "zone-boundary point k = (1, 0, −0.5)", "distance_to_the_next_conduction_band_of_its_spin_eV": 0.05, "distance_to_the_conduction_bottom_of_the_other_spin_eV": 1.05, "hole_mass_mₑ": 1.8, "hole_masses_by_direction_mₑ": {"at 18° from the normal to the ab plane": 0.85, "along b": 2.7, "at 18° from a": 6.9}, "hole_density_of_states_mass_mₑ": 1.4, "effective_density_of_valence_states_at_300_K_per_cm3": 4.2e+19, "valence_top_at": "Γ", "distance_to_the_next_valence_band_of_its_spin_eV": 0.2, "distance_to_the_valence_top_of_the_other_spin_eV": 0.38}, "structure": {"cell": {"a": 12.051, "b": 7.702, "c": 8.752, "beta": 139.44}, "sites": [["Li", "2a", 0, 0, 0], ["Li", "4b", 0.0373, 0.2747, 0.6574], ["Pu", "2a", 0.5896, 0, 0.191], ["Cl", "2a", 0.4814, 0, 0.7853], ["Cl", "2a", 0.5868, 0, 0.4883], ["Cl", "2a", 0.9492, 0, 0.6721], ["Cl", "4b", 0.2428, 0.219, 0.2522], ["Cl", "4b", 0.355, 0.2461, 0.9802]], "relaxed_in": "r²SCAN+rVV10", "starting_structure": "a calculated one from the Alexandria database"}, "ground_state": {"method": "r²SCAN+rVV10", "program": "dft", "energy_above_hull_meV_per_atom": 59, "magnetic_order": "ferromagnetic", "kind_of_order_is_decided_in_this_method": false}, "notes_on_the_results": {"notes": ["Electrons, whose edge lies at the zone-boundary point k = (1, 0, −0.5): 24.0 mₑ at 4° from c, 98 along b and 130 at 4° from the normal to the bc plane, with a harmonic mean of 50. Their density-of-states mass, that of one band with both spins which would hold as many carriers as all their valleys do, is 13.1 mₑ. At the edge's own wavevector, the next band of its spin lies 0.19 eV higher. Among the states within 0.1 eV of the edge, that vertical distance falls to about 0.05 eV. The other spin's edge lies about 1.05 eV higher.", "The gap of these bands, 1.01 eV, is well under HSE06's, 2.23, so their edges may be other states than the real ones, or have other shapes.", "The remaining notes are on the crystal's structure and ground state.", "The crystal's relaxation moved far from the starting structure.", "The ground state's moments on plutonium are the spins alone, without the orbital moments that spin–orbit coupling brings. The real moments on plutonium, and their order, may be quite different, or they may vanish.", "The magnetic order is undecided, since the lowest states are too close to rank with confidence.", "The gap depends on the order: in r²SCAN+rVV10 and on the same k-points, another state, with opposed spins and no net moment, has a gap that is 0.08 eV wider."]}, "run_times": {"this_property": ["r²SCAN+rVV10 single point with band energies, 5 runs (11 atoms, 150 k-points, spin-polarised): from 97 s (bands at 68 k-points) to 3.0 min (bands at 268 k-points) on 16 vCPUs (Intel Xeon), summing to 12 min.", "BoltzTraP2, band interpolation and Boltzmann transport (11 atoms, 8 bands, 552 irreducible k-points): 12 s on 4 vCPUs (Intel Xeon).", "Together these used 3.1 vCPU-hours."]}}